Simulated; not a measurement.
{"formula": "CrNiRh2", "space_group": "I4/mmm", "property": "magnetic ground state among collinear orders", "method": {"name": "r²SCAN", "program": "dft", "known_error": "On metals of V to Ni other than oxides and halides in our tests, it told rightly whether a magnet has a net moment or is an antiferromagnet in 82 of 96, made strong magnets' net moments 14% too large on average, and gave moments to 13 of 22 that have no magnetic order. Its competing phases and elements may have used any of our builds. Put on one zero, their energies agreed within 0.13 meV per atom in nine of ten, but about one magnetic run in fifty ended in another state."}, "notes": ["The moments are spins alone, and a site's is that within a sphere whose radius is about 0.4 of its atom's shortest bond.", "r²SCAN puts the magnetic metals Cr, Fe and Co too low in energy beside many of their compounds, so one that has been made can seem unstable, most of all where that element is among its competing phases.", "Plain r²SCAN's moments in the antiferromagnetic metals that we tested were about right where the measured ones are large, but 1 to 2 μB too high where those are about 2 μB or less. Plain r²SCAN also gives moments, small or large, to many metals that have no magnetic order."], "caution": "Some of these results are doubtful; see the notes after them.", "structure": {"cell": {"a": 3.772, "c": 7.216}, "sites": [["Cr", "2a", 0, 0, 0], ["Ni", "2b", 0, 0, 0.5], ["Rh", "4d", 0, 0.5, 0.25]], "relaxed_in": "r²SCAN", "starting_structure": "a calculated one from the Alexandria database"}, "values": {"magnetic_order": "antiferromagnetic", "kind_of_order_is_decided_in_this_method": false, "net_moment_μB_per_formula_unit": 0.0, "site_moments_μB": {"Cr": [2.58, -2.58], "Ni": [0.79, -0.79]}, "list_of_orders": [{"order": "the ground state's order (spins opposed in all of the Cr–Cr pairs at 3.78 Å, half at 4.49 Å and none at 7.21 Å)", "energy_meV_per_magnetic_atom": -1.1}, {"order": "parallel spins on Cr with Ni and Rh opposed", "energy_meV_per_magnetic_atom": 0}, {"order": "spins opposed in none of the Cr–Cr pairs at 3.78 Å, all at 4.49 Å and none at 7.21 Å", "energy_meV_per_magnetic_atom": 3.7}, {"order": "spins opposed in all of the Cr–Cr pairs at 3.78 Å, half at 4.49 Å and all at 7.21 Å", "energy_meV_per_magnetic_atom": 10.0}]}, "ground_state": {"method": "r²SCAN", "program": "dft", "energy_above_hull_meV_per_atom": 59}, "notes_on_the_results": {"notes": ["By their coarse meshes of k-points, the list's energies can be several meV off.", "The magnetic order is undecided, since the lowest states are too close to rank with confidence. One of them has a net moment of 0.8 μB per formula unit, and the values are for another. Spins are opposed in half of the Cr–Ni pairs at 2.67 Å and in none at 3.61 Å. The spins form alternating (110) layers, 2.7 Å apart.", "This is the lowest state found from nine collinear starts. The list's distances and energies, per Cr or Ni atom, are from rougher runs with fewer k-points, on the structure relaxed from parallel spins. With the two compared states relaxed and with the full k-points, this state lies 1.2 meV per Cr or Ni atom below the state whose large Cr spins are parallel. The list leaves out further states, from +23 up."]}}